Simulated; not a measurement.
{"formula": "Y3ScO6", "space_group": "Cmc2_1", "property": "point defect", "of": {"defect": "interstitial Sc"}, "method": {"name": "r²SCAN supercell at one k-point, searched from several starting structures in PBEsol, relaxed in VASP, given its energies by single points in our DFT code, corrected for its size, and set against HSE06's band edges", "program": "VASP 6.6.1 for the supercells' structures, with our DFT code for their energies, our DFT code for the band edges and the permittivity, and pydefect 0.10.1 for the correction", "known_error": "This sort of defect wasn't checked systematically, but donors' levels deeper than 0.1 eV were 0.4 eV from measured ones on average, and anion vacancies' 0.6 eV; formation energies were 0.5 eV off for Schottky and Frenkel pairs, nearly all in halides, and a like calculation of neutral oxygen vacancies was 0.8 eV off. All those tests but the oxygen vacancies' had VASP's energies for the supercells, and not our DFT code's. The cells weren't relaxed again in our DFT code, which would usually change the energies only slightly. A capture's relaxation and emission peak are more sensitive to that."}, "notes": ["Charges from +3 to −3 were calculated, in a supercell of 80 atoms whose images lie 10.5 Å apart. There, at one mean-value k-point, away from Γ, VASP relaxed 20 defect structures with PBEsol, and then, with r²SCAN, the best at each charge that the defect held. A relaxation stops, often at its first step in the second functional, once it is predicted to gain under 4 meV more in the first or 8 meV in the second, and that gain is counted. One that runs out of steps may have up to 50 meV left. The size correction (after Kumagai and Oba) uses a static permittivity of 14.4 to 17.9 by axis.", "The remaining notes are on the crystal's structure and ground state.", "The gap in r²SCAN is typically 20 to 30% too narrow, by our tests."], "caution": "Some of these results are doubtful; see the notes after them.", "values": {"host_band_gap_eV": 5.39, "stable_charges": [3, 2, 1], "further_charges_may_be_stable": true, "transition_levels": [{"charges": "+3/+2", "above_valence_band_eV": 3.69, "below_conduction_band_eV": 1.7}, {"charges": "+2/+1", "above_valence_band_eV": 4.52, "below_conduction_band_eV": 0.88}], "formation_energy_with_fermi_level_at_valence_band_top_eV": {"+3": -9.42, "+2": -5.73, "+1": -1.21}, "formation_energy_with_fermi_level_in_mid_gap_eV": -1.33, "growth_for_these_energies": {"favours_the_defect": "most", "chemical_potentials_from_elements_at_0_K_eV": {"Sc": 0.0}, "in_equilibrium_with": ["the phases into which the crystal would decompose, in its place", "elemental Sc"]}, "opposite_growth": {"chemical_potentials_from_elements_at_0_K_eV": {"Sc": -7.99}, "in_equilibrium_with": ["the phases into which the crystal would decompose, in its place", "O₂ gas at 1000 K and 1 bar", "solid Sc₂O₃ from the Materials Project"], "adds_to_formation_energy_eV": 7.99}, "unpaired_electrons": {"+3": 0, "+2": 1, "+1": null}, "capture_of_a_carrier": {"charge_before": 2, "captures": "hole", "zero_phonon_line_eV": 3.69, "relaxation_energy_eV": null, "mean_phonon_energy_meV": null, "huang_rhys_factor": null, "classical_barrier_to_nonradiative_capture_eV": null, "emission_peak_if_radiative_eV": null, "emission_width_at_300_K_eV": null}}, "structure": {"cell": {"a": 8.909, "b": 10.938, "c": 5.533}, "sites": [["Y", "4a", 0, 0.1028, 0], ["Y", "8b", 0.1998, 0.3874, 0.053], ["Sc", "4a", 0, 0.3388, 0.57], ["O", "4a", 0, 0.2775, 0.2254], ["O", "4a", 0, 0.4825, 0.8346], ["O", "8b", 0.1557, 0.2477, 0.7494], ["O", "8b", 0.1608, 0.0147, 0.2743]], "relaxed_in": "r²SCAN", "starting_structure": "a calculated one from the Alexandria database"}, "ground_state": {"method": "r²SCAN", "program": "our DFT code", "energy_above_hull_meV_per_atom": 66, "magnetic_order": "none"}, "notes_on_the_results": {"notes": ["Aligned by the mean electrostatic potential, HSE06's valence-band top lies 0.73 eV below r²SCAN's, and its conduction-band bottom 0.36 eV above r²SCAN's, whose gap is 4.30 eV with the supercell's settings. Unless it is said below, a deep level stays put while those edges move, so its depth changes by that edge's shift.", "The formation energies and levels are from single points in our DFT code with r²SCAN, at the same k-point, on the structures that VASP relaxed: the perfect cell's and the defect's at charges of +3, +2, +1, 0, −1, −2 and −3. The elements' energies are our DFT code's too, as the chemical potentials are. The structures, the spins, the orbitals that decide which states count and the relaxation that follows a capture are VASP's. So are r²SCAN's own gap and band edges above, and the energy by which the perfect crystal traps a carrier, which therefore compares only roughly with the energies here.", "At a charge of −1 the electron has a wide orbital made of the band's own states, so that electron's energy is counted from the conduction-band bottom, and moves with it from r²SCAN to HSE06. It isn't clear whether one of its orbitals shifts with a band edge from r²SCAN to HSE06, which leaves its donor level and its acceptor level unsettled.", "At a charge of +3, it has 6 O at 2.05 to 2.33 Å. At a charge of +2, with one unpaired electron and 52% of the atoms' spin on one Sc, it has 7 O at 2.16 to 2.47 Å and 1 Sc at 2.57 Å. At a charge of +1, with two unpaired electrons and 45% of the atoms' spin on one Sc, it has 7 O at 2.20 to 2.45 Å and 1 Sc at 2.59 Å. At a charge of −1, with two unpaired electrons and 66% of the atoms' spin on two Sc and four Y, it has 7 O at 2.21 to 2.44 Å and 1 Sc at 2.55 Å.", "These energies put the crystal 61 meV per atom above its competing phases of other formulas, so it is taken as level with them, which narrows the chemical potentials' range or fixes them.", "At a charge of +2 the defect can capture a hole from the valence-band top, which frees 3.69 eV. The energy that the atoms then give to phonons is too sensitive to the small forces that were left on the initial structure, so it isn't given, and nor is what follows from it. Any error in HSE06's gap passes into these energies. The hole is taken from its band's edge, though by this method it first traps itself in this crystal, by 0.55 eV, which would lower the zero-phonon line by as much.", "Where Sc has a partly filled d or f shell, its levels are less sure, since r²SCAN misplaces such a shell. The spin isn't settled, since with no unpaired electrons the charge of +1 lies only about 0.09 eV higher than with two.", "At a charge of −1, but for the move of the conduction-band bottom to HSE06's, electrons are bound hardly more deeply than in the perfect crystal, if at all, and may lie on the host. So that charge isn't counted. Whether a charge more negative than +1 is stable isn't known, since that turns on an energy that this method can't give.", "These numbers aren't settled, and are only for information. With the Fermi level at the valence-band top, the formation energy came out at 3.91 eV at a charge of 0, 8.89 eV at −1, 14.45 eV at −2 and 21.39 eV at −3. Counted from the valence-band top, the runs put the level (+1/−1) at 5.05 eV.", "O₂ is taken as no richer than at 1000 K and 1 bar, and all else is at 0 K. With the Fermi level less than 3.14 eV above the valence-band top its energy is below zero, so it would form until it had pushed the Fermi level back. No growth is in equilibrium with so unstable a crystal. Its own atoms' chemical potentials are on average 0.06 eV higher than those that are used, and one element's may be many times that, which would shift the formation energies, but not the levels.", "Each charge's spin was chosen at a k-point that splits degenerate levels, and in PBEsol unless another came close there, so a higher one may be the true one. Only its likeliest places were calculated, so a lower one may have been missed. Only the nearest neighbours are listed, so longer bonds may be left out. HSE06 often makes so wide a gap too narrow, by a few tenths of an eV or, in the widest, by over 2 eV, so levels may lie further from one edge or both than is given, and one just inside the true gap may be missed. The edges' error also passes into the formation energies of charged states, and of those with a shallow or localised carrier.", "The remaining notes are on the crystal's structure and ground state.", "The crystal lies 66 meV per atom above another structure of this formula, one built by analogy with a form of Ho₃ScO₆, in space group R-3."]}, "run_times": {"this_property": ["Our DFT code, r²SCAN single point (20 atoms, 36 k-points): 12 s on 4 vCPUs (AMD EPYC).", "Our DFT code, HSE06 single point with band energies (20 atoms, 36 k-points, bands at 3 k-points): 87 s on 16 vCPUs (AMD EPYC).", "Our DFT code, r²SCAN single point with band energies (20 atoms, 64 k-points, bands at 4 k-points): 14 s on 4 vCPUs (AMD EPYC).", "Our DFT code, r²SCAN DFPT Γ-point phonons, permittivity and Born charges with their ground state (20 atoms, 36 k-points, further k-points of its own for the field's response): 52 s on 16 vCPUs (AMD EPYC).", "pydefect, finite-size charge corrections, 28 runs: 2 to 3 s each on 4 vCPUs, summing to 62 s.", "Our DFT code, r²SCAN single point, 8 runs (1 k-point): from 51 s (81 atoms, charged cell) to 2.7 min (81 atoms, spin-polarised, charged cell) on 4 vCPUs (Intel Xeon), summing to 14 min.", "Its runs, timed or not, include those on the perfect crystal, and any on an element, but not those behind its hull of competing phases."]}}